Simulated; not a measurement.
{"formula": "MgZrMoO6", "space_group": "P4_2nm", "property": "band gap under pressure", "method": {"name": "r²SCAN, from cells of slightly less and more volume with the shape and atoms relaxed, at 0 K", "program": "dft", "known_error": "In our tests of r²SCAN on nine mostly stiff crystals without moments, the gap's dE/d ln V was on average 1.0 eV from the measured one and its dE/dP 7 meV per GPa, though a soft crystal's error per GPa can be many times that."}, "notes": ["The remaining notes are on the crystal's structure and ground state.", "The gap in r²SCAN is typically 20 to 30% too narrow, by our tests."], "caution": "Some of these results are doubtful; see the notes after them.", "values": {"gap_slope_with_pressure_meV_per_GPa": 16.0, "gap_slope_with_log_volume_eV": -2.79, "least_direct_gap_slope_with_log_volume_eV": -2.79, "hydrostatic_bulk_modulus_GPa": 175}, "structure": {"cell": {"a": 4.747, "c": 9.249}, "sites": [["Mg", "2a", 0, 0, 0], ["Zr", "2a", 0, 0, 0.332], ["Mo", "2a", 0, 0, 0.6672], ["O", "4c", 0.1907, 0.1907, 0.5159], ["O", "4c", 0.1907, 0.1907, 0.8224], ["O", "4c", 0.2125, 0.2125, 0.1694]], "relaxed_in": "r²SCAN", "starting_structure": "a calculated one from the Alexandria database"}, "ground_state": {"method": "r²SCAN", "program": "dft", "energy_above_hull_meV_per_atom": 105, "band_gap_eV": 2.11, "magnetic_order": "none"}, "notes_on_the_results": {"notes": ["With 2% less and more volume (steps of 0.02 in ln V), and the shape and atoms relaxed, the pressure changes by +3.66 and −3.33 GPa, which is a bulk modulus of 175 GPa. Each 1% of volume changes a by 0.39% and c by 0.23%.", "The r²SCAN gap changes by +56 meV when squeezed and by −55 meV when stretched, so dE/d ln V is −2.79 eV and dE/dP is 16.0 meV per GPa.", "The gap stays direct, so the least direct gap has nearly the same slope.", "Its elastic constants didn't settle whether the structure is mechanically stable, and these results are for it with its symmetry kept."]}, "run_times": {"this_property": ["r²SCAN relaxation in a fixed cell, 5 runs (18 atoms, 192 k-points): from 10 s (1 step) to 24 s (6 steps) on 16 vCPUs (AMD EPYC), summing to 74 s.", "r²SCAN single point with band energies, 3 runs (18 atoms, 75 k-points, bands at 30 k-points): 17 to 19 s each on 4 vCPUs (Intel Xeon), summing to 54 s.", "Together these used 23 vCPU-minutes."]}}